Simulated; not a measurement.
{"property": "hyperfine couplings of a paramagnetic defect, as ESR and ENDOR would see them", "host": "wurtzite ZnO", "formula": "ZnO", "defect": "S on a site of O", "symbol": "S_O", "charge": 1, "spin_S": "1/2", "method": "Every coupling is calculated by DFT, and not measured, in the plane-wave PAW program VASP 6.6.1 (a patched build), with the tensors as in Szász, Hornos, Marsman and Gali (Phys. Rev. B 88, 075202). Each is under its method's name: the screened hybrid HSE06; DD-PBE0, an unscreened hybrid with a share of 1/ε∞ = 0.229 of exact exchange (with ε∞ from r²SCAN in our DFT code); the meta-GGA r²SCAN; or the GGA PBEsol. With less exact exchange a trapped carrier tends to spread further. The cell has 140 sites, on r²SCAN's lattice from our DFT code, with the Γ point alone, a cutoff of 400 eV and the PAW files O, S_GW and Zn_GW. The starting structure and the spin came from an earlier search over sites, shapes and spins, in r²SCAN and HSE06 in our DFT code. HSE06 relaxed it at that spin, aiming at forces under 0.05 eV/Å. Each method was then made self-consistent at that one structure and spin, from HSE06's orbitals. To show the one k-point's error, which is probably smaller in the hybrids, PBEsol was also run on a 2×2×2 Monkhorst–Pack mesh. The contact term includes VASP's perturbative term for the core's polarisation at O, which VASP finds with a GGA's potential in every method. It leaves out the frozen core's polarisation at S and Zn. The calculation is scalar-relativistic, with no spin–orbit coupling, and so has no g shift and no orbital term. It has no vibrations either. Nuclear spins, moments and abundances are from EasySpin's table, after Stone (IAEA INDC(NDS)-0658 and 0650). For Zn the quadrupole moment is from Stone's later table (INDC(NDS)-0833).", "lab_check": "For nuclei other than transition-metal guests' own, the method passed its check against 73 measured couplings of 45 centres: HSE06's median error in a coupling's size was 7%, with 65 within 30%. DD-PBE0's was 7%, r²SCAN's 10% and PBEsol's 19%. HSE06's median error in 16 measured quadrupole couplings' sizes was 8%, and 58 of 71 centres had the point group of their source's model. Signs weren't checked, and many of the measured values were read from abstracts or from others' tables. Another 8 measured centres have no finished calculation.", "known_error": "In tests in HSE06 on a few centres, the largest coupling of the atom with the most spin changed by up to 7% in a cell twice as large (5 centres, in SiC, AlN, Si₃N₄ and HfO₂), by up to 3% with a higher cutoff and finer grids (9 centres), and by under 1% when relaxed further (10). In the first two of those tests, weaker couplings changed by up to 11% and 6%. All of those were at the Γ point. For five more centres in smaller cells of InGaZnO₄, In₂O₃ and ZnO, three of them at a mean-value point, the higher cutoff and finer grids changed none by over 4%. In narrower gaps the spin reaches further, and the errors are larger: for Se⁺ in Si, in PBEsol, 512 sites on a mesh changed the nearest Si's coupling by about 20%, and a weaker one by over a factor of two. Each PAW file was tested on a few small radicals or free ions, against all-electron X2C in PySCF in the same functional, with the coupling's operator by our own code. Each isotope below has VASP's error in a for the worst test with s-like spin, and for the worst with pure p or d spin, whose a comes from polarisation alone, where there was such a test. Those errors are percentages of the all-electron HSE06 value, and a positive one lies on the side away from zero. With p or d spin, much of r²SCAN's and PBEsol's difference from HSE06 in a is this error in the core's treatment, so b and the atoms' spins compare the functionals more fairly. The field gradients weren't tested in that way. Quadrupole couplings of B, Zn, Ga, Ge and In may be somewhat off. Searching 61 defects again, with three times the random moves, found a lower state at 7 of their 183 stable charges (4%).", "definitions": "Couplings are for H = S·A·I, with the state's whole spin S, and include the sign of the isotope's magnetic moment. The isotropic part a is the contact term. The axial part b is half of the dipolar principal value of largest size, so an axial tensor has a + 2b along its axis and a − b across it. At g = 2, 28.0 MHz splits a line by 1 mT. Vzz is the electric field gradient's principal value of largest size, and η is |Vxx − Vyy|/|Vzz|. In the methods other than HSE06, b and Vzz are from the principal values whose axes lie nearest to HSE06's. An atom's spin is the net spin, in electrons, of all the space that is nearer to it than to any other atom, so a vacancy's is shared among its neighbours. The parts by angular momentum are those within its PAW sphere, which misses much of a diffuse orbital and can take in some of a neighbour's. Places are in Å from the defect's middle. They and the axes are in the Cartesian frame of the primitive cell below. A small v is a vacancy.", "notes": ["In the search this charge was never the lowest, at any Fermi level in the gap, so it would be seen only out of equilibrium, as after light or irradiation.", "Its relaxation ended with a force of 0.09 eV/Å.", "In HSE06 15% of the net spin lies on the half of the cell's atoms that are furthest from the defect and from its main spins, so its couplings probably depend on the cell's size.", "In PBEsol on the mesh a level is partly filled, or a filled one lies above an empty one, so there the state isn't a gapped ground state at this spin.", "In PBEsol the largest coupling of the atom with the most spin differs between the one k-point and the mesh by 25% of the larger, so the other methods' values may be rough too."], "structure_in_HSE06": {"in_words": "One S lies on a 4-fold site of O, with 4 Zn at 2.26 to 2.28 Å.", "atoms_as_element_x_y_z_spin": ["S 0.00 0.00 0.00 0.29", "Zn 0.01 2.13 0.76 0.01", "Zn -0.03 0.01 -2.27 0.00", "Zn -1.85 -1.10 0.76 0.03", "Zn 1.84 -1.09 0.79 0.03"]}, "spin_on_all_atoms_by_element": {"HSE06": {"O": 0.6, "S": 0.29, "Zn": 0.11}, "DD-PBE0": {"O": 0.61, "S": 0.28, "Zn": 0.12}, "r²SCAN": {"O": 0.7, "S": 0.1, "Zn": 0.19}, "PBEsol": {"O": 0.69, "S": 0.09, "Zn": 0.22}, "PBEsol on the mesh": {"O": 0.68, "S": 0.1, "Zn": 0.23}}, "isotopes": {"³³S": {"I": "3/2", "γ/2π_MHz/T": 3.272, "Q_barn": -0.0678, "natural_abundance_percent": 0.76, "tests_on_radicals": {"with s-like spin": {"all_electron_a_in_HSE06_MHz": 230, "VASP's_error_percent": {"HSE06": 1, "r²SCAN": -3, "PBEsol": 3}}, "with pure p spin": {"all_electron_a_in_HSE06_MHz": 34.3, "VASP's_error_percent": {"HSE06": -1, "r²SCAN": -18, "PBEsol": 18}}, "VASP's_error_in_b_in_HSE06_percent": 0}}, "¹⁷O": {"I": "5/2", "γ/2π_MHz/T": -5.774, "Q_barn": -0.0256, "natural_abundance_percent": 0.038, "tests_on_radicals": {"with s-like spin": {"all_electron_a_in_HSE06_MHz": -275, "VASP's_error_percent": {"HSE06": 3, "r²SCAN": 15, "PBEsol": 6}}, "with pure p spin": {"all_electron_a_in_HSE06_MHz": -58.8, "VASP's_error_percent": {"HSE06": 5, "r²SCAN": 69, "PBEsol": 19}}, "VASP's_error_in_b_in_HSE06_percent": 2}}, "⁶⁷Zn": {"I": "5/2", "γ/2π_MHz/T": 2.669, "Q_barn": 0.122, "natural_abundance_percent": 4.1, "tests_on_radicals": {"with s-like spin": {"all_electron_a_in_HSE06_MHz": 577, "VASP's_error_percent": {"HSE06": -2, "r²SCAN": -1, "PBEsol": 0}}, "VASP's_error_in_b_in_HSE06_percent": 3}}}, "about_the_shells": "No symmetry was imposed on the runs. The approximate point group has those of the crystal's operations that keep the nearby atoms within 0.07 Å (0.2 Å in a flexible network, if its bonds match), and the main spins and their couplings within 15%, in HSE06 or on a mesh if one was run. Spins and tensors are averaged over it, since the supercell and its k-point often have less symmetry than the defect. Where they split like nuclei by more than that, the group found is too low. A shell is the nuclei of one element that lie about as far from the defect's middle and whose principal values match within about 5% of the largest, by symmetry or by chance. Its values are their mean, and its place, neighbours and axis are those of one of them. Only the defect's own atoms, those with the most spin and the most strongly coupled are given, and none that lies nearly as close to the defect's image in the next cell. The values are for one frozen structure, whose spin can be gathered on fewer atoms than ESR finds. A real centre that hops or tunnels between like distortions shows their average, and one on another of the host's sites may differ.", "approximate_point_group": "C1", "shells": [{"nucleus": "³³S", "count": 1, "role": "the defect's own and the one with the most spin in HSE06", "place_Å": "0.00 0.00 0.00", "neighbours": "4 Zn at 2.26 to 2.28 Å", "spin_on_each_atom": {"HSE06": 0.29, "DD-PBE0": 0.276, "r²SCAN": 0.102, "PBEsol": 0.089, "PBEsol on the mesh": 0.099}, "spin_in_its_sphere_in_HSE06": {"s": 0.005, "p": 0.197}, "isotropic_a_MHz": {"HSE06": 4.82, "DD-PBE0": 3.42, "r²SCAN": 7.37, "PBEsol": 2.88, "PBEsol on the mesh": 3.0}, "axial_b_MHz": {"HSE06": 31.7, "DD-PBE0": 30.2, "r²SCAN": 10.7, "PBEsol": 8.8}, "principal_values_in_HSE06_MHz": [68.2, -27.0, -26.8], "axis_of_b_in_HSE06": "0.98 -0.05 -0.17", "quadrupole_coupling_eQVzz/h_MHz": {"HSE06": -20.6, "DD-PBE0": -19.5, "PBEsol": -4.53, "PBEsol on the mesh": -2.83}, "η_in_HSE06": 0.02}, {"nucleus": "¹⁷O", "count": 2, "place_Å": "-3.27 0.00 0.03", "from_the_nearest_atom_with_the_most_spin_Å": 3.27, "neighbours": "4 Zn at 1.94 to 2.00 Å", "spin_on_each_atom": {"HSE06": 0.082, "DD-PBE0": 0.08, "r²SCAN": 0.042, "PBEsol": 0.037, "PBEsol on the mesh": 0.034}, "spin_in_its_sphere_in_HSE06": {"s": 0.002, "p": 0.075}, "isotropic_a_MHz": {"HSE06": -8.42, "DD-PBE0": -7.66, "r²SCAN": -6.37, "PBEsol": -2.26, "PBEsol on the mesh": -1.85}, "core's_part_of_a_in_HSE06_MHz": 12.5, "axial_b_MHz": {"HSE06": -14.2, "DD-PBE0": -13.7, "r²SCAN": -7.21, "PBEsol": -5.85, "PBEsol on the mesh": -4.59}, "principal_values_in_HSE06_MHz": [-36.7, 5.77, 5.71], "axis_of_b_in_HSE06": "1.00 -0.06 0.00", "quadrupole_coupling_eQVzz/h_MHz": {"HSE06": -1.13, "DD-PBE0": -1.06, "r²SCAN": 0.17, "PBEsol": 0.28, "PBEsol on the mesh": 0.45}, "η_in_HSE06": 0.85}, {"nucleus": "⁶⁷Zn", "count": 1, "place_Å": "-1.85 -1.10 0.76", "from_the_nearest_atom_with_the_most_spin_Å": 2.28, "neighbours": "3 O at 1.93 to 1.94 Å and 1 S at 2.28 Å", "spin_on_each_atom": {"HSE06": 0.032, "DD-PBE0": 0.032, "r²SCAN": 0.016, "PBEsol": 0.016, "PBEsol on the mesh": 0.017}, "spin_in_its_sphere_in_HSE06": {"s": -0.006, "p": 0.006, "d": 0.029}, "isotropic_a_MHz": {"HSE06": -27.0, "DD-PBE0": -25.5, "r²SCAN": -9.42, "PBEsol": -5.45, "PBEsol on the mesh": -5.95}, "axial_b_MHz": {"HSE06": 4.74, "DD-PBE0": 4.56, "r²SCAN": 1.78, "PBEsol": 1.55, "PBEsol on the mesh": 1.53}, "principal_values_in_HSE06_MHz": [-34.3, -29.1, -17.5], "axis_of_b_in_HSE06": "0.81 0.49 -0.31", "quadrupole_coupling_eQVzz/h_MHz": {"HSE06": 22.0, "DD-PBE0": 21.6, "r²SCAN": 15.4, "PBEsol": 15.0, "PBEsol on the mesh": 15.1}, "η_in_HSE06": 0.29}, {"nucleus": "⁶⁷Zn", "count": 1, "place_Å": "1.84 -1.09 0.79", "from_the_nearest_atom_with_the_most_spin_Å": 2.28, "neighbours": "3 O at 1.93 to 1.94 Å and 1 S at 2.28 Å", "spin_on_each_atom": {"HSE06": 0.027, "DD-PBE0": 0.027, "r²SCAN": 0.015, "PBEsol": 0.015, "PBEsol on the mesh": 0.016}, "spin_in_its_sphere_in_HSE06": {"s": -0.005, "p": 0.005, "d": 0.026}, "isotropic_a_MHz": {"HSE06": -24.2, "DD-PBE0": -23.1, "r²SCAN": -9.23, "PBEsol": -5.38, "PBEsol on the mesh": -5.78}, "axial_b_MHz": {"HSE06": 3.95, "DD-PBE0": 3.83, "r²SCAN": 1.73, "PBEsol": 1.5, "PBEsol on the mesh": 1.36}, "principal_values_in_HSE06_MHz": [-30.8, -25.5, -16.3], "axis_of_b_in_HSE06": "0.81 -0.45 0.37", "quadrupole_coupling_eQVzz/h_MHz": {"HSE06": 20.5, "DD-PBE0": 20.2, "r²SCAN": 15.0, "PBEsol": 14.6, "PBEsol on the mesh": 14.6}, "η_in_HSE06": 0.29}, {"nucleus": "¹⁷O", "count": 1, "place_Å": "-1.63 -0.95 2.68", "from_the_nearest_atom_with_the_most_spin_Å": 3.28, "neighbours": "4 Zn at 1.94 to 1.99 Å", "spin_on_each_atom": {"HSE06": 0.036, "DD-PBE0": 0.035, "r²SCAN": 0.02, "PBEsol": 0.019, "PBEsol on the mesh": 0.019}, "spin_in_its_sphere_in_HSE06": {"s": 0.001, "p": 0.034}, "isotropic_a_MHz": {"HSE06": -3.2, "DD-PBE0": -2.83, "r²SCAN": -2.69, "PBEsol": -0.82, "PBEsol on the mesh": -0.68}, "core's_part_of_a_in_HSE06_MHz": 5.58, "axial_b_MHz": {"HSE06": -6.57, "DD-PBE0": -6.44, "r²SCAN": -3.62, "PBEsol": -2.95, "PBEsol on the mesh": -2.11}, "principal_values_in_HSE06_MHz": [-16.3, 3.5, 3.23], "axis_of_b_in_HSE06": "0.76 0.20 -0.62", "quadrupole_coupling_eQVzz/h_MHz": {"HSE06": 0.58, "DD-PBE0": 0.59, "r²SCAN": 0.95, "PBEsol": 0.95, "PBEsol on the mesh": 0.9}, "η_in_HSE06": 0.95}, {"nucleus": "¹⁷O", "count": 1, "caution": "Some of these results are doubtful; see the notes after them.", "place_Å": "1.65 -0.95 -2.63", "from_the_nearest_atom_with_the_most_spin_Å": 3.24, "neighbours": "4 Zn at 1.96 to 1.98 Å", "spin_on_each_atom": {"HSE06": 0.031, "DD-PBE0": 0.031, "r²SCAN": 0.019, "PBEsol": 0.017, "PBEsol on the mesh": 0.015}, "spin_in_its_sphere_in_HSE06": {"s": 0.001, "p": 0.029}, "isotropic_a_MHz": {"HSE06": -2.48, "DD-PBE0": -2.15, "r²SCAN": -2.38, "PBEsol": -0.68, "PBEsol on the mesh": -0.4}, "core's_part_of_a_in_HSE06_MHz": 4.81, "axial_b_MHz": {"HSE06": -5.59, "DD-PBE0": -5.52, "r²SCAN": -3.33, "PBEsol": -2.7, "PBEsol on the mesh": -1.73}, "principal_values_in_HSE06_MHz": [-13.7, 3.18, 3.05], "axis_of_b_in_HSE06": "0.80 -0.29 -0.53", "quadrupole_coupling_eQVzz/h_MHz": {"HSE06": -1.03, "DD-PBE0": -1.04, "r²SCAN": -1.15, "PBEsol": -1.12, "PBEsol on the mesh": -1.08}, "η_in_HSE06": 0.58, "notes_on_the_results": {"caution": ["Between the one k-point and the mesh, PBEsol differs by over a third in this shell's largest hyperfine coupling, so every method is rough there."]}}, {"nucleus": "⁶⁷Zn", "count": 1, "place_Å": "-0.03 0.01 -2.27", "from_the_nearest_atom_with_the_most_spin_Å": 2.27, "neighbours": "3 O at 1.95 to 1.96 Å and 1 S at 2.27 Å", "spin_on_each_atom": {"HSE06": 0.004, "DD-PBE0": 0.005, "r²SCAN": 0.005, "PBEsol": 0.006, "PBEsol on the mesh": 0.006}, "spin_in_its_sphere_in_HSE06": {"s": -0.003, "p": -0.002, "d": 0.009}, "isotropic_a_MHz": {"HSE06": -10.6, "DD-PBE0": -10.2, "r²SCAN": -5.87, "PBEsol": -3.74, "PBEsol on the mesh": -4.0}, "axial_b_MHz": {"HSE06": -1.03, "DD-PBE0": -1.04, "r²SCAN": -0.91, "PBEsol": -0.78, "PBEsol on the mesh": -0.46}, "principal_values_in_HSE06_MHz": [-12.6, -9.91, -9.19], "axis_of_b_in_HSE06": "0.21 0.77 -0.60", "quadrupole_coupling_eQVzz/h_MHz": {"HSE06": 12.5, "DD-PBE0": 12.3, "r²SCAN": 9.82, "PBEsol": 9.84, "PBEsol on the mesh": 10.0}, "η_in_HSE06": 0.34}, {"nucleus": "⁶⁷Zn", "count": 1, "place_Å": "0.01 2.13 0.76", "from_the_nearest_atom_with_the_most_spin_Å": 2.26, "neighbours": "3 O at 1.95 to 1.96 Å and 1 S at 2.26 Å", "spin_on_each_atom": {"HSE06": 0.005, "DD-PBE0": 0.005, "r²SCAN": 0.006, "PBEsol": 0.007, "PBEsol on the mesh": 0.01}, "spin_in_its_sphere_in_HSE06": {"s": -0.002, "p": -0.003, "d": 0.01}, "isotropic_a_MHz": {"HSE06": -10.2, "DD-PBE0": -9.92, "r²SCAN": -6.01, "PBEsol": -3.92, "PBEsol on the mesh": -4.71}, "axial_b_MHz": {"HSE06": -1.12, "DD-PBE0": -1.14, "r²SCAN": -0.99, "PBEsol": -0.84, "PBEsol on the mesh": -0.8}, "principal_values_in_HSE06_MHz": [-12.5, -9.45, -8.72], "axis_of_b_in_HSE06": "-0.15 0.36 0.92", "quadrupole_coupling_eQVzz/h_MHz": {"HSE06": 10.7, "DD-PBE0": 10.5, "r²SCAN": 8.07, "PBEsol": 8.46, "PBEsol on the mesh": 9.59}, "η_in_HSE06": 0.09}], "agreement_between_methods": {"about": "Each is against HSE06. The overlap is 1 − Σ|s − s′|/Σ(|s| + |s′|) over all atoms, and is 1 where their spins are the same. The counts and the mean are over the shells above that have a principal value of 5 MHz or more in HSE06, and the mean is of the changes' sizes, in the principal value whose axis lies nearest to that of HSE06's largest. DD-PBE0 has nearly HSE06's share of exact exchange in this host, so their agreement is little test.", "DD-PBE0": {"overlap_of_the_atoms'_spins": 0.98, "shells_with_the_same_sign_of_a": "8 of 8", "same_strongest_shell": true, "mean_change_in_the_largest_principal_value_percent": 4}, "r²SCAN": {"overlap_of_the_atoms'_spins": 0.65, "shells_with_the_same_sign_of_a": "8 of 8", "same_strongest_shell": true, "mean_change_in_the_largest_principal_value_percent": 46}, "PBEsol": {"overlap_of_the_atoms'_spins": 0.62, "shells_with_the_same_sign_of_a": "8 of 8", "same_strongest_shell": true, "mean_change_in_the_largest_principal_value_percent": 63}}, "host_crystal": {"space_group": "P6_3mc", "primitive_cell_Å": ["3.2354 0.0000 0.0000", "-1.6177 2.8020 0.0000", "0.0000 0.0000 5.2115"], "supercell_matrix": [[2, 4, -1], [1, -3, -1], [-4, -3, -1]], "nearest_image_Å": 12.4}, "run_times": ["a rough start in PBEsol or PBEsol+U, an HSE06 relaxation, and the couplings in HSE06 and then in the three other methods, and in PBEsol on a mesh, in VASP (140 atoms): 25,622 s on 32 vCPUs (Intel Xeon)."]}